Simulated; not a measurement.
{"formula": "Ti4V2In5", "space_group": "P2/m", "property": "plasma frequency and Fermi velocity", "method": {"name": "r²SCAN", "program": "The DFT code and BoltzTraP2 26.3.1", "known_error": "In our tests on 28 metals, its plasma frequencies missed the measured ones by 13% in the median and were mostly too high, most of all in the magnets Fe and FeSn, at 1.7 and 2.6 times the measured."}, "notes": ["BoltzTraP2 interpolated the bands from 7702 irreducible k-points. The sums over the Fermi surface are at 300 K, without spin–orbit coupling. The plasma frequency is Drude's, unscreened. All electrons are taken to have one mean free path λ, which isn't calculated. Correlations that make electrons heavier are left out.", "These are the figures of the magnetic order that is given, and can change much with that order."], "caution": "The crystal's structure or ground state is in some doubt; see the notes after the results.", "structure": {"cell": {"a": 7.541, "b": 3.114, "c": 8.911, "beta": 97.82}, "sites": [["Ti", "2m", 0.2622, 0, 0.5753], ["Ti", "2m", 0.3137, 0, 0.1649], ["V", "2n", 0.44, 0.5, 0.3936], ["In", "1b", 0, 0.5, 0], ["In", "2n", 0.0502, 0.5, 0.3323], ["In", "2n", 0.3499, 0.5, 0.8648]], "relaxed_in": "r²SCAN", "starting_structure": "a calculated one from the Alexandria database"}, "values": {"plasma_frequency_eV": 1.42, "rms_fermi_velocity_1e5_m_per_s": 2.17, "resistivity_times_mean_free_path_1e-16_ohm_m2": 57.5, "lowest_plasma_frequency_eV": 1.13, "highest_plasma_frequency_eV": 1.61, "resistivity_times_mean_free_path_along_best_axis_1e-16_ohm_m2": 48.0, "resistivity_times_mean_free_path_along_worst_axis_1e-16_ohm_m2": 84.9}, "ground_state": {"method": "r²SCAN", "program": "dft", "energy_above_hull_meV_per_atom": 71, "magnetic_order": "antiferromagnetic", "kind_of_order_is_decided_in_this_method": false}, "notes_on_the_results": {"notes": ["The plasma frequency is 1.61 eV at 13° from the normal to the ab plane, 1.49 along b and 1.13 at 13° from a, with a root mean square of 1.42. On their own k-mesh, these sums have 0.31 states per eV and atom at the Fermi level.", "The resistivity times λ is 48.0 × 10⁻¹⁶ Ω m² along b, 51.1 at 15° from [101] and 84.9 at 20° from a, with a harmonic mean of 57.5.", "The remaining notes are on the crystal's structure and ground state.", "The magnetic order is undecided, since the lowest states are too close to rank with confidence. Only some starts reach its moments, and DFT often gives such a metal moments that the real one lacks, so this one's may not be real."]}, "run_times": {"this_property": ["r²SCAN single point with band energies, 31 runs (22 atoms, 240 k-points, spin-polarised): from 82 s (bands at 55 k-points) to 5.3 min (bands at 320 k-points) on 16 vCPUs, summing to 89 min.", "BoltzTraP2, band interpolation and Boltzmann transport, 5 runs (22 atoms): from 5 s (24 bands, 55 irreducible k-points) to 62 s (26 bands, 2,807 irreducible k-points) on 4 vCPUs (AMD EPYC), summing to 88 s.", "BoltzTraP2, band interpolation and Boltzmann transport (22 atoms, 26 bands, 7,702 irreducible k-points): 3.1 min on 32 vCPUs (AMD EPYC).", "Together these used 26 vCPU-hours."]}}